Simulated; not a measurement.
{"material": "amorphous SiO₂/largely crystalline HfO₂ with an oxide layer of 50% Al and 50% Mg, at 3.6×10¹⁴ cations/cm²", "family": "thinner and thicker dipole layers between amorphous silica and largely crystalline hafnia", "design": {"dopant": "Mg", "codopant": "Al", "share": 50, "cations": 4}, "added_cations_1e14_per_cm2": {"Al": 1.81, "Mg": 1.81}, "method": "Learned potentials made this structure. NEP89 quenched the two films, and PET-MAD relaxed them, and then, with every mass set to 25 u, melted the middle of the stack at 5000 K, held it at 3200 K for 4.5 ps, cooled it to 1400 K in 9 ps and then to 100 K, and relaxed it. r²SCAN at 500 eV (PAW, Γ point, dipole correction) then relaxed it for up to 12 steps, towards 0.12 eV/Å. Atoms tagged 0 stayed where the potentials put them, and those tagged 2 moved as one body. The undoped stacks' and crystalline oxides' values were calculated beforehand in the DFT code, with the same PAW files. A threshold shift is the vacuum step of a blank, which is the same stack with a layer of HfO₂, less this stack's. The blank's layer has as many cations as this one. What HSE06 adds to the blank is taken from a blank with eight. No cell was tested for whether bonds still join the silica to the hafnia.", "check_against_measurements": "At this dose the method failed its check. With La, Al and Y, mean shifts from the blank were 0.165 V off, where predicting no shift gives 0.166, though the three came out in the measured order. From the stack with no layer, which wasn't the check's zero, they were 0.05 V off. The measured values were interpolated or scaled from other doses, and the other elements and quantities are unchecked at this one. Measured with Al alone, in other stacks: +40 mV for each 10¹⁴/cm² (Suarez-Segovia et al., IEEE Electron Device Letters), and +0.12 V for 0.56 nm of its oxide (Zheng et al., IEEE Transactions on Electron Devices, 2022). Measured with Mg alone, in other stacks: −0.2 V (Ritzenthaler et al., ICICDT 2015) and −0.5 V (Sato et al., VLSI Symposium 2008), both at unknown doses.", "limits": "There is no silicon channel, gate metal or fixed charge, and the layer was put at the interface by hand. The potentials have no explicit long-range electrostatics. PET-MAD's energies favour large dipoles more than r²SCAN's do, so it probably exaggerates differences between layers. The slab's free faces can set its gap. The melt's height is fixed by an assumed volume for each oxide, which the added thickness mostly repeats.", "note": "This is one small glass. Its step scatters from glass to glass by 0.6 to 1.2 V, depending on the layer, so only the mean of many is a prediction. A state's shares are as the DFT code divides it among the atoms, and another division would give other shares.", "zero_of_the_shifts": "The blank only adds HfO₂ to HfO₂, which should shift nothing, yet its vacuum step lies 0.21 ± 0.05 V from that of the stack with no layer, for an unknown cause. So the zero of these shifts is unsure by about that much, and those from the blank were mostly more negative than the measured ones. This layer's mean shift is negative from the blank and positive from the stack with no layer, so the calculation doesn't show which way it moves a threshold.", "threshold_shift_of_all_cells_V": {"mean": -0.054, "standard_error": 0.075, "cells": 126, "mean_from_the_stack_with_no_layer": 0.156}, "r2SCAN": {"vacuum_step_hafnia_less_silica_eV": -1.911, "slab_gap_eV": 3.822, "highest_filled_state_shares": {"O": 0.95, "Si": 0.04, "Hf": 0.01, "Mg": 0.01, "Al": 0.0}, "lowest_empty_state_shares": {"O": 0.41, "Si": 0.0, "Hf": 0.59, "Mg": 0.0, "Al": 0.0}, "threshold_shift_V": 0.739, "largest_force_left_eV_per_angstrom": 0.114, "dopants": {"Al": {"effective_coordination_number": 3.9, "oxygen_bond_angstrom": 1.776, "share_of_its_oxygens_on_Si": 0.62, "share_of_its_oxygens_on_Hf": 0.62}, "Mg": {"effective_coordination_number": 3.77, "oxygen_bond_angstrom": 1.978, "share_of_its_oxygens_on_Si": 0.71, "share_of_its_oxygens_on_Hf": 0.29}}, "Si_O_Si_bridges": 41, "oxygens_on_one_Si": 14, "O_O_bonds": 0}, "structure_from_the_learned_potentials": {"cell_angstrom": [10.5, 10.5, 27.0], "elements": "O Si O Si O O O Si O O Si Si O O Si Si O Si O Si O O O O O O Si O O Si Si O Si O O O O O O O O O Si O Si Si Si Si O O O O O O O O Si Si O O O O Si Si O O Si O O O O Si O O Hf O Hf O O O O O O O Hf Hf O Hf O O O O O O O O O O O Hf O Hf O O O Hf Hf O Hf O Hf O O O O Hf O O O O O Hf Hf Hf O Hf O Hf O O O O O Hf Hf O Hf Hf Hf O Hf O Hf O O O O Mg O Al Al O Mg", "tags": "100110101110011100010110001110011100100000011001011110001000101100111110121121111111111222122111222222212111222122212121222111112221211222211122111111111", "positions_angstrom": [[6.432, 1.782, 12.83], [8.084, 5.656, 6.456], [2.458, 1.23, 7.652], [0.291, 1.501, 11.675], [4.867, 8.485, 10.238], [4.621, 7.228, 5.361], [2.537, 3.122, 9.689], [8.967, 0.831, 7.041], [3.717, 7.451, 12.347], [7.132, 9.201, 10.782], [2.917, 3.176, 11.256], [7.81, 8.662, 6.658], [7.625, 8.585, 8.291], [8.43, 6.952, 10.473], [3.736, 7.421, 10.773], [6.257, 8.992, 9.438], [8.011, 5.58, 8.085], [2.859, 3.557, 5.623], [8.404, 7.239, 6.129], [8.512, 8.444, 11.222], [5.014, 1.647, 7.099], [6.363, 4.937, 16.065], [9.446, 2.304, 11.273], [6.356, 9.006, 6.026], [0.539, 3.223, 7.821], [4.599, 8.04, 7.825], [6.057, 2.464, 11.33], [9.236, 4.517, 10.019], [8.857, 8.212, 12.744], [5.016, 5.669, 5.775], [3.93, 6.607, 8.251], [2.191, 0.661, 14.118], [1.261, 7.407, 9.078], [4.178, 6.167, 9.789], [9.648, 1.973, 6.092], [4.716, 5.544, 7.353], [0.896, 0.709, 10.391], [10.43, 6.488, 8.809], [6.643, 5.344, 5.691], [5.637, 10.237, 8.614], [2.336, 6.854, 8.009], [2.965, 3.714, 7.235], [6.07, 1.26, 8.246], [7.148, 3.679, 11.39], [3.453, 10.387, 14.667], [10.417, 3.417, 6.302], [4.815, 8.59, 6.295], [6.135, 6.061, 14.859], [9.85, 0.458, 8.335], [9.619, 9.378, 10.527], [4.772, 0.742, 14.467], [1.519, 2.598, 11.977], [2.094, 7.43, 10.478], [3.967, 4.629, 5.028], [7.546, 1.38, 7.599], [0.984, 8.976, 8.9], [5.766, 1.963, 14.316], [3.644, 0.997, 6.51], [3.87, 9.921, 6.08], [9.304, 4.615, 6.071], [4.413, 2.575, 11.496], [1.226, 3.705, 5.32], [8.99, 5.945, 9.336], [8.795, 3.785, 11.386], [8.76, 9.914, 6.253], [3.258, 1.998, 5.264], [0.064, 10.131, 9.503], [4.156, 8.915, 14.506], [6.143, 1.95, 9.759], [9.533, 4.576, 12.594], [10.362, 0.592, 12.909], [2.073, 2.758, 8.187], [1.106, 6.332, 13.61], [3.185, 9.05, 20.15], [2.722, 7.32, 14.031], [8.233, 7.748, 18.198], [1.433, 7.936, 20.435], [1.449, 7.592, 18.338], [2.97, 7.466, 16.268], [4.93, 3.358, 14.395], [1.42, 8.813, 14.57], [8.428, 5.194, 17.836], [5.125, 2.378, 18.309], [1.482, 2.413, 18.325], [3.126, 0.943, 17.927], [3.171, 6.198, 17.855], [4.957, 10.392, 17.975], [10.184, 0.022, 21.538], [8.432, 4.12, 21.964], [4.931, 4.12, 21.972], [1.295, 10.391, 17.941], [8.435, 1.314, 21.913], [1.436, 9.374, 21.962], [3.131, 10.084, 16.31], [5.016, 5.084, 18.242], [1.167, 5.126, 17.53], [10.183, 9.05, 20.149], [8.432, 9.372, 21.964], [4.933, 6.563, 21.914], [3.185, 5.27, 21.54], [10.18, 1.273, 19.954], [3.185, 0.019, 21.541], [1.43, 6.564, 21.907], [4.852, 7.646, 18.201], [1.429, 1.316, 21.911], [10.158, 1.311, 17.742], [10.058, 6.23, 17.918], [10.498, 2.44, 16.168], [6.684, 0.02, 21.54], [3.186, 3.8, 20.149], [8.432, 2.684, 20.438], [4.53, 5.937, 14.328], [6.679, 3.801, 20.151], [3.185, 1.273, 19.958], [4.934, 9.371, 21.968], [1.657, 3.488, 16.358], [6.678, 6.524, 19.958], [6.419, 2.06, 15.872], [6.681, 9.052, 20.148], [8.593, 10.388, 17.925], [10.183, 6.522, 19.954], [8.432, 7.935, 20.438], [6.682, 5.269, 21.542], [1.312, 8.796, 16.661], [6.31, 7.331, 16.003], [8.517, 8.994, 16.58], [3.38, 4.778, 16.466], [4.941, 8.882, 16.56], [1.436, 4.122, 21.964], [3.184, 6.523, 19.957], [4.937, 1.314, 21.916], [3.305, 2.254, 16.457], [8.435, 6.561, 21.908], [4.972, 3.602, 16.717], [6.69, 6.157, 17.835], [10.184, 3.798, 20.149], [4.933, 7.933, 20.439], [1.435, 2.684, 20.437], [10.184, 5.27, 21.537], [10.1, 7.588, 16.41], [6.773, 1.035, 17.754], [8.374, 2.307, 18.283], [4.932, 2.683, 20.441], [6.682, 1.275, 19.956], [6.733, 9.867, 16.283], [10.166, 10.162, 15.846], [2.094, 3.912, 14.46], [9.128, 6.397, 13.275], [3.021, 4.548, 12.128], [3.669, 4.406, 13.81], [0.602, 10.378, 14.254], [7.3, 6.078, 13.84], [0.989, 4.503, 12.956]]}, "structure_after_r2SCAN": {"cell_angstrom": [10.5, 10.5, 27.0], "elements": "O Si O Si O O O Si O O Si Si O O Si Si O Si O Si O O O O O O Si O O Si Si O Si O O O O O O O O O Si O Si Si Si Si O O O O O O O O Si Si O O O O Si Si O O Si O O O O Si O O Hf O Hf O O O O O O O Hf Hf O Hf O O O O O O O O O O O Hf O Hf O O O Hf Hf O Hf O Hf O O O O Hf O O O O O Hf Hf Hf O Hf O Hf O O O O O Hf Hf O Hf Hf Hf O Hf O Hf O O O O Mg O Al Al O Mg", "tags": "100110101110011100010110001110011100100000011001011110001000101100111110121121111111111222122111222222212111222122212121222111112221211222211122111111111", "positions_angstrom": [[6.405, 1.679, 12.781], [8.084, 5.656, 6.456], [2.458, 1.23, 7.652], [0.237, 1.445, 11.652], [4.897, 8.449, 10.231], [4.621, 7.228, 5.361], [2.514, 3.108, 9.69], [8.967, 0.831, 7.041], [3.752, 7.325, 12.322], [7.141, 9.206, 10.77], [2.883, 3.102, 11.25], [7.81, 8.662, 6.658], [7.625, 8.585, 8.291], [8.435, 6.926, 10.492], [3.761, 7.389, 10.754], [6.271, 8.989, 9.421], [8.011, 5.58, 8.085], [2.859, 3.557, 5.623], [8.404, 7.239, 6.129], [8.499, 8.428, 11.226], [5.014, 1.647, 7.099], [6.295, 4.754, 15.965], [9.399, 2.24, 11.203], [6.356, 9.006, 6.026], [0.539, 3.223, 7.821], [4.599, 8.04, 7.825], [6.02, 2.408, 11.312], [9.211, 4.493, 10.013], [8.822, 8.18, 12.759], [5.016, 5.669, 5.775], [3.93, 6.607, 8.251], [2.139, 0.471, 13.998], [1.264, 7.409, 9.075], [4.179, 6.134, 9.776], [9.648, 1.973, 6.092], [4.716, 5.544, 7.353], [0.888, 0.662, 10.394], [10.43, 6.488, 8.809], [6.643, 5.344, 5.691], [5.637, 10.237, 8.614], [2.336, 6.854, 8.009], [2.965, 3.714, 7.235], [6.07, 1.26, 8.246], [7.103, 3.631, 11.385], [3.404, 10.227, 14.578], [10.417, 3.417, 6.302], [4.815, 8.59, 6.295], [6.066, 5.898, 14.781], [9.85, 0.458, 8.335], [9.622, 9.341, 10.533], [4.725, 0.578, 14.381], [1.468, 2.536, 11.955], [2.116, 7.448, 10.469], [3.967, 4.629, 5.028], [7.546, 1.38, 7.599], [0.984, 8.976, 8.9], [5.713, 1.807, 14.254], [3.644, 0.997, 6.51], [3.87, 9.921, 6.08], [9.304, 4.615, 6.071], [4.375, 2.488, 11.486], [1.226, 3.705, 5.32], [8.992, 5.931, 9.335], [8.746, 3.718, 11.349], [8.76, 9.914, 6.253], [3.258, 1.998, 5.264], [0.046, 10.108, 9.494], [4.104, 8.753, 14.439], [6.126, 1.939, 9.748], [9.47, 4.473, 12.583], [10.277, 0.552, 12.888], [2.073, 2.758, 8.187], [1.05, 6.208, 13.52], [3.098, 8.811, 20.052], [2.675, 7.164, 13.945], [8.158, 7.535, 18.101], [1.345, 7.696, 20.337], [1.363, 7.382, 18.234], [2.897, 7.285, 16.178], [4.837, 3.179, 14.351], [1.348, 8.647, 14.475], [8.349, 4.983, 17.749], [5.041, 2.155, 18.216], [1.397, 2.197, 18.23], [3.046, 0.746, 17.825], [3.087, 6.001, 17.754], [4.862, 10.172, 17.898], [10.096, -0.216, 21.44], [8.345, 3.881, 21.866], [4.844, 3.88, 21.874], [1.221, 10.174, 17.853], [8.347, 1.075, 21.815], [1.348, 9.135, 21.864], [3.053, 9.914, 16.214], [4.948, 4.869, 18.154], [1.074, 4.924, 17.442], [10.095, 8.811, 20.051], [8.344, 9.133, 21.866], [4.845, 6.324, 21.816], [3.097, 5.031, 21.442], [10.093, 1.034, 19.855], [3.098, -0.22, 21.443], [1.343, 6.325, 21.809], [4.764, 7.431, 18.111], [1.342, 1.076, 21.812], [10.079, 1.086, 17.637], [9.968, 6.033, 17.815], [10.427, 2.217, 16.069], [6.596, -0.218, 21.442], [3.098, 3.561, 20.051], [8.344, 2.445, 20.34], [4.46, 5.769, 14.292], [6.592, 3.562, 20.053], [3.097, 1.034, 19.86], [4.846, 9.132, 21.869], [1.567, 3.286, 16.287], [6.59, 6.285, 19.86], [6.364, 1.882, 15.8], [6.593, 8.813, 20.05], [8.527, 10.157, 17.836], [10.095, 6.283, 19.856], [8.344, 7.696, 20.34], [6.594, 5.03, 21.444], [1.231, 8.6, 16.557], [6.24, 7.153, 15.932], [8.434, 8.793, 16.47], [3.3, 4.579, 16.385], [4.856, 8.689, 16.479], [1.348, 3.883, 21.866], [3.097, 6.284, 19.858], [4.849, 1.075, 21.818], [3.225, 2.067, 16.369], [8.347, 6.322, 21.81], [4.899, 3.41, 16.638], [6.616, 5.949, 17.742], [10.097, 3.559, 20.051], [4.846, 7.694, 20.341], [1.347, 2.445, 20.339], [10.097, 5.031, 21.439], [10.016, 7.388, 16.301], [6.693, 0.814, 17.669], [8.295, 2.075, 18.187], [4.845, 2.444, 20.343], [6.594, 1.036, 19.858], [6.653, 9.682, 16.217], [10.095, 9.971, 15.76], [1.992, 3.748, 14.404], [9.055, 6.316, 13.174], [2.989, 4.465, 12.126], [3.581, 4.248, 13.807], [0.53, 10.211, 14.159], [7.236, 5.968, 13.768], [0.916, 4.391, 12.902]]}, "run_times": ["melt and quench of 2 cells with the learned potential PET-MAD, 64 runs (153 atoms): 1,910 to 5,342 s each on 4 vCPUs (AMD EPYC, Intel Xeon).", "r²SCAN relaxation, 128 runs (153 atoms): 105 to 599 s each on 16 vCPUs (AMD EPYC, Intel Xeon).", "HSE06 single point, 3 runs (153 atoms): 315 to 392 s each on 16 vCPUs (AMD EPYC)."]}